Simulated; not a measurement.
{"what": "Modifying a surface, as before an etch: added HCl, on a rearranged form of amorphous Al₂O₃ with OH", "coverage": "1 HCl molecule in the cell, which is 0.9 per nm²", "series": "The coverage changes, through 1, 2, 4, 6 and 8 in the cell.", "method": "Plane-wave PAW DFT in our DFT code, with a smooth cutoff centred on 570 eV, a Γ-centred 2×2 mesh, a dipole correction, and Gaussian smearing of 0.02 eV, extrapolated to zero. Slabs and gases were relaxed in r²SCAN+rVV10. RPBE, rev-vdW-DF2 and HSE06 are single points on the r²SCAN+rVV10 structures and lattice, and of those only rev-vdW-DF2 has dispersion. The cell keeps the untreated lattice, so a modified layer can be strained. Energies have no zero-point, thermal or spin–orbit terms, and none is a barrier. Each slab's energy had a search for lower electronic states, spin-polarised ones included (a lighter one in HSE06). Each gas is the lowest of a few shapes, in each functional's own lowest spin, which needn't be the measured ground state.", "starting_surface": "Al₃₆H₁₄O₆₁, over 110.9 Å². The slab was cut from a glass that the learned potential PET-MAD-S 1.6 quenched from the melt, and that r²SCAN+rVV10 relaxed to zero stress. Its lower part is held, and carries three split water molecules. That potential placed the water, and annealed the slab, and r²SCAN+rVV10 then chose among several forms. This is one patch of 1.1 nm² of one glass, whose sites differ from each other and from other patches'. All that, and any count in its name, describes the surface as it was first made. A further search with nothing added, on learned potentials and then in DFT, found a rearranged form, which is the start here. Its energy against the first, in eV a cell, is -0.96 in r²SCAN+rVV10, -0.97 in RPBE and -1.06 in rev-vdW-DF2. Back bonds broken: 7 Al–O. New ones: 8 Al–O. It has 2 fewer OH and 1 more H₂O. Some H has gone into the slab, down to 3.5 Å under the first form's top cation. Atoms other than H, N, O, S and halogens that lie over 1.2 Å from the first places that they best match: 1 Al (up to 1.3 Å). A real surface needn't have this form.", "search": "Basin hopping with short anneals, on the learned potentials PET-MAD-XS and PET-MAD-S (1.6), which have no spin, tried 3,888 structures, with the added atoms on the surface, in its bonds and beneath it. The lowest from a search that began on the surface as it was first made was a start and a candidate too. The lowest structures with other added elements were also tried here, first on a learned potential. The structure shown was missed by this coverage's own search, and made from the lowest with another element in the added one's place. The surface's own atoms could move, but none was added or lost. A structure didn't count if a molecule had come off (but for a hydride that hydrogen bonds hold), if two like added atoms had bonded, if one lay among the held atoms, or if it stood over 6 Å above the starting top. DFT calculated 18 of them and relaxed 11, with PET-MAD-S choosing the optimiser's steps. The lowest in this cell needn't be the real surface's form, nor one that it can reach.", "known_errors": "This surface's values haven't been checked against measurements. On elemental metals, r²SCAN+rVV10 overbound 14 measured adatoms by a mean 12% of their bonds (0.41 eV), and RPBE erred by 5%. Against nine measured enthalpies of reactions among main-group gases, the bare electronic energies were off by a mean 2% (0.16 eV) in r²SCAN+rVV10, 8% in RPBE, 5% in rev-vdW-DF2 and 2% in HSE06. Against four of tungsten's fluorides, which also lack spin–orbit coupling, r²SCAN+rVV10 overbound by a mean 7% (0.9 eV). Removal energies haven't been checked against measurements, and aren't etch rates. They can jump by several eV between coverages, with how well the hole heals. Of about 1,600 whose remaining atoms another calculation also reached, a fifth were over 10% lower with the rest in its lowest known form. RPBE's removal energies can be far below the others'. In one test each on Si, TiN and HfO₂, relaxing the slabs in RPBE at its own volume raised them by 1, 5 and 19% (up to 0.65 eV), which closed under a fifth of that difference. A second search, twice as hard and from another seed, ended over 0.05 eV a cell above or below the first in 3 of 78 plain overlayers, and in 33 of 76 rebuilt layers. Those 33 differed by a median 3% of the mean reaction energy (0.04 eV), and four by over 10%. On the same structures and one k-point, VASP differed from our DFT code by a mean 0.7% in both 173 reaction energies (0.01 eV) and 100 removal energies (0.03 eV). Lower structures can still have been missed. A rebuilt layer's shift of levels depends on the structure that its search ended in, which all the methods share. In 76 such layers a second search moved it by a mean 22% (0.24 eV) in r²SCAN+rVV10, and by up to 2 eV, with a change of sign. It moved 78 plain overlayers' shifts by a mean 4%, and seven of those by 0.05 to 0.5 eV.", "lowest_structure_in_r²SCAN+rVV10": "Back bonds broken in the cell: 1. Added atoms that lie beneath a neighbour, other than H on N, O or a halogen: 0. Still whole: 0 of the 1 HCl.", "reaction_energies_eV (negative is downhill)": [{"reaction": "HCl(g) → HCl(surface, split or whole)", "mean_from_the_starting_surface": {"r²SCAN+rVV10": -1.72, "RPBE": -1.13, "rev-vdW-DF2": -1.52, "HSE06": -1.54}, "methods_on_its_sign": "they agree"}], "taking_off_an_atom": {"about": "The energy to take one atom of the surface into the gas, alone or with ligands from within 5 Å. PET-MAD-S ranked up to 12 unlike atoms that have enough within that reach, mostly with only their own and the nearest others, and DFT relaxed what the easiest of those left behind. That had no further search, so each value is an upper bound on its reaction's energy in this cell. A lone atom was taken from a modified site. Bonds and moves are net changes, since a like atom can drop into the hole. Only these products were tried.", "from_this_surface": [{"leaves_as": "H₂O(g)", "its_unpaired_electrons_in_r²SCAN+rVV10": 0, "energy_eV": {"r²SCAN+rVV10": 1.27, "RPBE": 0.57, "rev-vdW-DF2": 1.12, "HSE06": 0.94}, "methods_on_the_sign": "they agree", "bonds_cut": {"Al–O": 1}, "its_ligands": "It had 2 of its 2 ligands already.", "atoms_tried": 12, "largest_move_of_the_rest_Å": 0.63}]}, "the_modified_layer": {"about": "All in r²SCAN+rVV10, as means over each group. For the surface's own atoms, two numbers are the values before and after the modification. Bonds are judged by distance. A back bond joins two of the starting surface's atoms, other than H and terminal groups, and counts as broken once it's 25% longer or another atom has gone into it. ICOHP (more negative for a stronger covalent bond, and not a bond energy) and the bond order ICOBI come from our DFT code's own, still provisional projection, and compare only between bonds of the same elements. Bader's charges are left out where their basins are in doubt. Löwdin's depend on the projection, and show only trends.", "added_atoms": [{"atoms": "1 Cl, bonded to 1 Al", "height_over_those_Å": 1.72, "Bader_charge_e": -0.85, "Löwdin_charge_e": -0.34, "Cl–Al": {"length_Å": 2.119, "ICOHP_eV": -7.38, "ICOBI": 0.86}}, {"atoms": "1 H, bonded to 1 O", "height_over_those_Å": 0.85, "Bader_charge_e": 0.64, "Löwdin_charge_e": 0.38, "H–O": {"length_Å": 0.999, "ICOHP_eV": -9.0, "ICOBI": 0.69}}], "lowest_and_highest_added_atom_over_the_starting_top_Å": [-2.63, 0.19], "mean_distance_to_the_nearest_like_added_atom_Å": {"H": 10.36, "Cl": 10.36}, "the_surface's_atoms": [{"atoms": "1 Al, bonded to 1 Cl of the added atoms", "rise_Å": 0.82, "Bader_charge_e": [2.57, 2.55], "change_of_Löwdin_charge_e": -0.11, "back_bonds_an_atom": {"before": 3.0, "kept": 2.0, "broken": 1.0}, "kept_back_bonds": {"to": "O", "length_Å": [1.834, 1.799], "ICOHP_eV": [-5.53, -5.55], "ICOBI": [0.527, 0.535]}}, {"atoms": "1 O, bonded to 1 H of the added atoms", "rise_Å": -0.18, "Bader_charge_e": [-1.71, -1.53], "change_of_Löwdin_charge_e": 0.11, "back_bonds_an_atom": {"before": 3.0, "kept": 2.0, "broken": 1.0}, "kept_back_bonds": {"to": "Al", "length_Å": [1.959, 1.895], "ICOHP_eV": [-4.74, -5.07], "ICOBI": [0.449, 0.45]}}], "broken_back_bonds_in_the_cell": 1}, "levels_eV": {"about": "The edges are the highest filled and lowest empty levels on the mesh, from the vacuum over the top face. The whole slab's are often states of its untreated back, so the upper half's take only levels with a third or more of their weight above about the starting slab's middle, and can jump by 1 eV or more as a level crosses that share. They are a thin slab's, which may be surface states, and aren't the bulk's ionisation energy or electron affinity.", "edges": {"r²SCAN+rVV10": {"before": {"whole_slab": [-5.89, -1.68], "upper_half": [-5.89, -1.68]}, "after": {"whole_slab": [-6.03, -1.76], "upper_half": [-6.03, -1.76]}}, "HSE06": {"before": {"whole_slab": [-6.72, -1.47], "upper_half": [-6.72, -1.47]}, "after": {"whole_slab": [-6.86, -1.56], "upper_half": [-6.86, -1.56]}}}, "rise_of_the_vacuum_level_over_the_held_atoms'_potential": {"r²SCAN+rVV10": 0.17, "RPBE": 0.18, "rev-vdW-DF2": 0.16, "HSE06": 0.18}}, "other_structures": {"others_that_r²SCAN+rVV10_relaxed_to_within_0.01_to_0.2_eV_a_cell": 0, "some_with_other_sites_or_bonds (which needn't be the next lowest)": [{"r²SCAN+rVV10_energy_above_this_one_eV_a_cell": 0.75, "added_atoms": "1 Cl held by hydrogen bonds alone; 1 H bonded to 1 O. Broken bonds of the surface's own: 1."}, {"r²SCAN+rVV10_energy_above_this_one_eV_a_cell": 0.81, "added_atoms": "1 Cl held by hydrogen bonds alone; 1 H bonded to 1 O. Broken bonds of the surface's own: 0."}]}, "structure": {"about": "Relaxed in r²SCAN+rVV10, in Cartesian Å, and without its 57 deepest atoms.", "cell": [[10.363, 0.0, 0.0], [-0.074, 10.699, 0.0], [0.0, 0.0, 31.0]], "added": ["Cl 5.81 10.60 13.88", "H 9.59 10.44 11.06"], "others": ["H 9.70 2.27 14.20", "O 9.76 2.03 13.27", "H 9.10 10.40 13.11", "H 9.18 4.99 12.71", "H 0.86 1.64 12.50", "O 8.44 4.48 12.37", "O 8.62 10.09 12.34", "H 8.61 7.75 12.24", "Al 7.10 0.10 12.16", "Al 8.76 2.75 12.03", "O 8.84 6.91 11.84", "O 7.26 1.86 11.80", "H 2.00 0.72 11.80", "O 1.43 1.50 11.70", "Al 7.59 5.67 11.13", "O 3.39 9.78 11.13", "O 6.22 4.48 11.05", "O 0.87 8.23 11.01", "O 3.39 6.73 10.86", "H 0.56 9.15 10.85", "O 6.31 6.94 10.83", "O 6.26 9.94 10.77", "O 0.63 5.57 10.70", "O 3.62 4.26 10.68", "O 4.67 1.76 10.68", "Al 2.67 8.31 10.65", "Al 6.16 2.76 10.63", "O 9.63 2.80 10.52", "Al 4.73 0.01 10.41", "Al 4.95 5.67 10.41", "Al 9.89 7.08 10.28", "Al 2.32 5.34 10.28", "O 10.07 10.62 10.20", "Al 6.81 8.37 9.94", "Al 0.59 1.64 9.84", "Al 3.22 2.68 9.79", "O 8.56 8.49 9.71", "Al 10.21 4.29 9.68", "O 8.68 5.60 9.68", "O 1.46 3.31 9.53", "O 2.29 1.03 9.40", "O 6.94 2.57 9.11", "O 2.45 8.63 8.88", "Al 9.10 9.94 8.77", "O 5.20 5.77 8.67", "O 4.54 10.51 8.60", "O 2.45 5.70 8.55", "O 0.05 7.07 8.52", "Al 2.75 10.34 8.48", "O 4.22 3.17 8.40", "H 5.15 2.89 8.38", "O 7.61 0.03 8.28", "O 9.82 1.32 8.26", "O 6.20 8.35 8.23"]}, "run_times": ["r²SCAN+rVV10 relaxation of the starting surface in our DFT code, with other functionals' single points, 2 runs (111 atoms): 386 to 789 s each on 16 vCPUs (AMD EPYC, Intel Xeon).", "r²SCAN+rVV10 relaxations of a gas in our DFT code, with other functionals' single points, 2 runs (2 to 3 atoms): 291 to 800 s each on 8 vCPUs (AMD EPYC).", "r²SCAN+rVV10 relaxations with the treatment undone, in our DFT code (111 atoms): 114 s on 16 vCPUs (AMD EPYC).", "HSE06 single points in our DFT code, from r²SCAN+rVV10's states (111 atoms): 566 s on 32 vCPUs (Intel Xeon).", "basin hopping on the learned potentials PET-MAD-XS and PET-MAD-S (1.6), 2 runs (113 atoms): 1,592 to 1,652 s each on 16 vCPUs (AMD EPYC).", "r²SCAN+rVV10 relaxations of a coverage's candidates in our DFT code, with other functionals' single points, 2 runs (113 atoms): 680 to 1,361 s each on 16 vCPUs (AMD EPYC, Intel Xeon).", "relaxations with a learned potential, and not DFT (113 atoms): 2 s on one shared H100.", "r²SCAN+rVV10 relaxations of the surfaces that products leave behind, in our DFT code, with other functionals' single points (110 atoms): 728 s on 16 vCPUs (AMD EPYC).", "HSE06 single points in our DFT code, from r²SCAN+rVV10's states (113 atoms): 46 s on one H100."]}